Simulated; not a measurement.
{"formula": "Ti3TaN4", "space_group": "Pm-3m", "property": "shifts of the vibrations at Γ with pressure", "method": {"name": "harmonic modes at Γ, from force constants by perturbation theory in r²SCAN, in cells with 2% less and more volume, with the shape and atoms relaxed", "program": "The DFT code, with our own scripts for the modes and their slopes", "known_error": "In our only test on a metal, Sb, the slope was nearly twice the measured one, while in 14 insulators without moments, half of 62 measured slopes, all under 10 cm⁻¹ per GPa, were met within 0.4."}, "notes": ["A Grüneisen parameter is −d ln ν/d ln V, and a slope is that times the frequency over the bulk modulus, both at zero pressure and 0 K.", "In our tests, two codes' Grüneisen parameters differed by up to 0.15 for lines above 170 cm⁻¹, and mostly by up to 0.4 for those from 90 to 150, and none under 90 was compared. For a line near 90 cm⁻¹ that pressure softens fast, they were −5.9 and −4.4.", "The k-points can move a metal's low modes far: in our tests a denser mesh raised one by half in one metal, and made a large imaginary one real in another.", "The values leave out spin–orbit coupling."], "caution": "Some of these results are doubtful; see the notes after them.", "values": {"highest_mode_slope_cm-1_per_GPa": 3.8, "highest_mode_gruneisen_parameter": 2.1, "least_gruneisen_parameter_of_modes_from_50_cm-1": 1.09, "modes": [{"frequency_cm-1": 168, "symmetry": "T1u", "allowed_in": "infrared", "gruneisen_parameter": 1.2, "slope_cm-1_per_GPa": 0.7, "kinetic_energy_and_motion": "Ta 48%, Ti 44%"}, {"frequency_cm-1": 236, "symmetry": "T2u", "allowed_in": "neither Raman nor infrared", "gruneisen_parameter": 1.09, "slope_cm-1_per_GPa": 0.8, "kinetic_energy_and_motion": "Ti 91%"}, {"frequency_cm-1": 256, "symmetry": "T1u", "allowed_in": "infrared", "gruneisen_parameter": 1.5, "slope_cm-1_per_GPa": 1.2, "kinetic_energy_and_motion": "Ti 95%"}, {"frequency_cm-1": 495, "symmetry": "T1u", "allowed_in": "infrared", "gruneisen_parameter": 2.11, "slope_cm-1_per_GPa": 3.4, "kinetic_energy_and_motion": "N 82%, Ti 17%; stretches Ti–N"}, {"frequency_cm-1": 525, "symmetry": "T1u", "allowed_in": "infrared", "gruneisen_parameter": 1.87, "slope_cm-1_per_GPa": 3.1, "kinetic_energy_and_motion": "N 94%; stretches Ti–N"}, {"frequency_cm-1": 529, "symmetry": "T2u", "allowed_in": "neither Raman nor infrared", "gruneisen_parameter": 1.85, "slope_cm-1_per_GPa": 3.1, "kinetic_energy_and_motion": "N 91%; stretches Ti–N"}, {"frequency_cm-1": 568, "symmetry": "T1u", "allowed_in": "infrared", "gruneisen_parameter": 2.1, "slope_cm-1_per_GPa": 3.8, "kinetic_energy_and_motion": "N 97%; stretches Ta–N"}], "bulk_modulus_GPa": 311}, "structure": {"cell": {"a": 4.28}, "sites": [["Ti", "3c", 0, 0.5, 0.5], ["Ta", "1a", 0, 0, 0], ["N", "1b", 0.5, 0.5, 0.5], ["N", "3d", 0.5, 0, 0]], "relaxed_in": "r²SCAN", "starting_structure": "an ordered model of a disordered alloy, made by putting other elements into a structure from the Materials Project or the Crystallography Open Database and relaxing it with the learned potential PET-OMat"}, "ground_state": {"method": "r²SCAN", "program": "dft", "energy_above_hull_meV_per_atom": 64, "magnetic_order": "none"}, "notes_on_the_results": {"notes": ["If it's really a metal, free electrons largely hide the infrared lines.", "A separate calculation of its harmonic spectrum, by frozen waves, found no imaginary mode at its own wavevectors."]}, "run_times": {"this_property": ["r²SCAN relaxation in a fixed cell, 3 runs (8 atoms, 1,024 k-points, 1 step): 8 to 10 s each on 4 vCPUs (AMD EPYC), summing to 26 s.", "r²SCAN DFPT Γ-point phonons with their ground state, 3 runs (8 atoms, 1,024 k-points): 1.8 to 2.0 min each on 16 vCPUs (AMD EPYC), summing to 5.6 min.", "Together these used 92 vCPU-minutes."]}}